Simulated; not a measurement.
{"formula": "Ta2RhPt", "space_group": "I4/mmm", "property": "electric field gradients and quadrupole couplings", "method": {"name": "r²SCAN", "program": "dft", "known_error": "These runs use's own PAW data, which differ from the ground state's."}, "notes": ["The gradients are for atoms at rest. Vzz is the tensor's principal value of largest size. A coupling is the size of eQVzz/h, for the isotope's tabulated quadrupole moment Q (Stone, IAEA, INDC(NDS)-0833, 2021).", "Spin–orbit coupling is left out, which can move the gradients at and beside Ta and Pt. In our tests it moved some heavy elements' by next to nothing, and Bi's in Bi₂Se₃ by over half.", "We haven't compared a gradient at Pt with measurement, so the known error doesn't cover it."], "caution": "Some of these results are doubtful; see the notes after them.", "structure": {"cell": {"a": 3.989, "c": 7.966}, "sites": [["Ta", "4d", 0, 0.5, 0.25], ["Rh", "2a", 0, 0, 0], ["Pt", "2b", 0, 0, 0.5]], "relaxed_in": "r²SCAN", "starting_structure": "a calculated one from the Alexandria database"}, "values": {"sites": {"Ta": {"Vzz_1e21_V_per_m2": 1.38, "asymmetry": 0.0, "isotope": "181Ta", "quadrupole_coupling_size_MHz": 106, "highest_NQR_line_MHz": 22.6}, "Rh": {"Vzz_1e21_V_per_m2": -3.05, "asymmetry": 0.0}, "Pt": {"Vzz_1e21_V_per_m2": -7.2, "asymmetry": 0.0, "Vzz_axis": "along c"}}}, "ground_state": {"method": "r²SCAN", "program": "dft", "energy_above_hull_meV_per_atom": 0, "magnetic_order": "none"}, "notes_on_the_results": {"notes": ["By Löwdin's projections in the DFT code, Pt's d orbitals hold 8.79 electrons, and dxy + dx²−y² − (dxz + dyz)/2 − dz² is +0.03, with z along the axis of Vzz. These counts move charge from anions to cations, so they compare only between sites with like neighbours, and to about 0.03 electron. A positive imbalance makes Vzz more positive, but uneven p orbitals, which aren't counted, often outweigh it.", "The gradient at Pt is what is left of large parts that cancel.", "At Ta and Rh, a coarser mesh of k-points may change the gradient by up to a quarter, or by 0.04 × 10²¹ V/m² where it is small."]}, "run_times": {"this_property": ["r²SCAN single point with electric field gradients (4 atoms, 16,000 k-points): 3.2 min on 4 vCPUs (Intel Xeon).", "r²SCAN single point with electric field gradients on a coarser k-mesh as a check (4 atoms, 6,615 k-points): 93 s on 4 vCPUs (Intel Xeon).", "r²SCAN single point (4 atoms, 3,456 k-points): 18 s on 4 vCPUs (AMD EPYC).", "Together these used 20 vCPU-minutes."]}}